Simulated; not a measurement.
{"formula": "Sc4Pd2PtAu", "space_group": "R-3m", "property": "orbital make-up of the electronic states", "method": {"name": "r²SCAN, with Löwdin's projections of the states", "program": "our DFT code", "known_error": "In our tests on 61 crystals, our DFT code and VASP agreed within 0.05 eV on a centre and 1 point on a share nine times in ten, but another choice of orbitals often changes a share by 10 to 60% of itself, and typically moves a centre by 0.1 eV, or by 0.3 for an early metal's d and 0.7 for a metal's p."}, "notes": ["Our DFT code projects the states on free atoms' orbitals, made orthogonal by Löwdin's method, and our own script averages over energy, so counts and shares are approximate.", "A shell's centre is the mean energy of the middle 80% of its filled states, over all its element's atoms, and its marks are the means around their 10% and 90% points. Its count includes its share of the bonds, so a formally empty shell has one too.", "Energies are from the Fermi level, and states are counted down to −12 eV, or −17 for Sc 3d. A shell may have gaps between its marks, so its centre is a mean and needn't be a level. Weight in a distant band can pull a mark far out, and the centre too.", "Densities of states are of both spins, and are converged to about 5%, except beside narrow peaks and in dips. Those at the Fermi level are averaged over about 0.1 eV, so beside a steep edge they take in its tail.", "The rest of the states lies in shells that aren't named, such as most elements' outer s, or in no orbital, as between the atoms. Most metals' empty p shells aren't projected on, so their neighbours' counts and shares take in part of that weight.", "The d shell of Sc is wide enough to take in part of the neighbours' states, so its weight in the filled states and at the Fermi level can be too high.", "These states are calculated without spin–orbit coupling, which would split Au 5d and Pt 5d."], "values": {"filled_shells": {"Sc 3d": {"electrons_per_atom": 1.8, "centre_eV": -2.59, "lower_mark_eV": -5.3, "upper_mark_eV": -0.3}, "Pd 4d": {"electrons_per_atom": 9.3, "centre_eV": -3.54, "lower_mark_eV": -4.7, "upper_mark_eV": -2.5}, "Pt 5d": {"electrons_per_atom": 9.0, "centre_eV": -3.95, "lower_mark_eV": -4.7, "upper_mark_eV": -2.6}, "Au 5d": {"electrons_per_atom": 9.6, "centre_eV": -5.45, "lower_mark_eV": -5.7, "upper_mark_eV": -4.2}}, "states_at_the_fermi_level_per_eV_per_atom": 0.55, "mean_states_per_eV_per_atom_in_ranges_from_the_fermi_level": {"−1.5 to 0 eV": 0.46, "−0.3 to 0 eV": 0.57, "0 to 0.3 eV": 0.67, "0 to 1.5 eV": 1.13}, "shares_at_the_fermi_level_percent": {"Sc 3d": 53, "Pd 4d": 9, "Pt 5d": 3, "Au 5d": 2, "the rest": 33}, "states_at_the_fermi_level_per_eV_per_atom_of_its_element": {"Sc 3d": 0.58, "Pd 4d": 0.19, "Pt 5d": 0.14, "Au 5d": 0.087}}, "structure": {"cell": {"a": 4.684, "c": 22.99}, "sites": [["Sc", "6c", 0, 0, 0.1226], ["Sc", "6c", 0, 0, 0.3731], ["Pd", "6c", 0, 0, 0.2512], ["Pt", "3a", 0, 0, 0], ["Au", "3b", 0, 0, 0.5]], "relaxed_in": "r²SCAN", "starting_structure": "a calculated one from the Alexandria database"}, "ground_state": {"method": "r²SCAN", "program": "our DFT code", "energy_above_hull_meV_per_atom": 3, "magnetic_order": "none"}, "notes_on_the_results": {"notes": ["Within 1.5 eV of the Fermi level the density of states, per eV and atom and averaged over about 0.1 eV, is highest (1.54) at +1.40 eV. Within 1.5 eV of the Fermi level it is lowest (0.29) at −1.35 eV."]}, "run_times": {"this_property": ["Our DFT code, r²SCAN single point with density of states (8 atoms, 9×9×9 k-mesh, 17×17×17 k-mesh for the density of states): 25 s on 16 vCPUs (AMD EPYC)."]}}